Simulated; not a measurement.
{"formula": "Y3Pd4", "space_group": "R-3", "property": "plasma frequency and Fermi velocity", "method": {"name": "r²SCAN", "program": "The DFT code and BoltzTraP2 26.3.1", "known_error": "In our tests on 28 metals, its plasma frequencies missed the measured ones by 13% in the median and were mostly too high, most of all in the magnets Fe and FeSn, at 1.7 and 2.6 times the measured."}, "notes": ["BoltzTraP2 interpolated the bands from 402 irreducible k-points. The sums over the Fermi surface are at 300 K, without spin–orbit coupling. The plasma frequency is Drude's, unscreened. All electrons are taken to have one mean free path λ, which isn't calculated. Correlations that make electrons heavier are left out."], "structure": {"cell": {"a": 13.205, "c": 5.725}, "sites": [["Y", "18f", 0.0406, 0.21, 0.2368], ["Pd", "3a", 0, 0, 0], ["Pd", "3b", 0, 0, 0.5], ["Pd", "18f", 0.0523, 0.2707, 0.7216]], "relaxed_in": "r²SCAN", "starting_structure": "a calculated one from the Materials Project"}, "values": {"plasma_frequency_eV": 2.87, "rms_fermi_velocity_1e5_m_per_s": 4.18, "resistivity_times_mean_free_path_1e-16_ohm_m2": 26.4, "lowest_plasma_frequency_eV": 2.81, "highest_plasma_frequency_eV": 2.99, "resistivity_times_mean_free_path_along_best_axis_1e-16_ohm_m2": 24.1, "resistivity_times_mean_free_path_along_worst_axis_1e-16_ohm_m2": 27.7}, "ground_state": {"method": "r²SCAN", "program": "dft", "energy_above_hull_meV_per_atom": 0, "magnetic_order": "none"}, "notes_on_the_results": {"notes": ["The plasma frequency is 2.81 eV in the ab plane and 2.99 along c, with a root mean square of 2.87.", "The resistivity times λ is 27.7 × 10⁻¹⁶ Ω m² in the ab plane and 24.1 along c, with a harmonic mean of 26.4."]}, "run_times": {"this_property": ["r²SCAN single point with band energies, 5 runs (14 atoms, 175 k-points): from 11 s (bands at 58 k-points) to 36 s (bands at 320 k-points) on 16 vCPUs (AMD EPYC), summing to 1.8 min.", "BoltzTraP2, band interpolation and Boltzmann transport, 3 runs (14 atoms): from 3 s (6 bands, 58 irreducible k-points) to 4 s (7 bands, 154 irreducible k-points) on 4 vCPUs (AMD EPYC), summing to 10 s.", "Together these used 30 vCPU-minutes."]}}